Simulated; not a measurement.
{"formula": "Ti6O11", "space_group": "P-1", "property": "phonon spectrum", "method": {"name": "harmonic phonons by finite displacements in r²SCAN+U", "program": "Our DFT code for the forces and phonopy 4.13 for the interpolation, with our own scripts for the force constants and sums", "known_error": "In our tests of r²SCAN, 11 of 136 crystals with a measured structure had an imaginary mode, and in 7 crystals whose lowest mode was at 20i to 73i cm⁻¹, VASP's lay within 9 cm⁻¹ of it."}, "notes": ["The force constants are from frozen waves at 8 distinct wavevectors, on a superlattice that is at least 11 Å across.", "The LO–TO splitting is from Born charges and ε∞ found by perturbation theory in our DFT code with PBEsol+U, on the crystal as relaxed in PBEsol+U, with a U of 4 eV on Ti, so the longitudinal modes and the highest frequency are less sure than the rest.", "The optical frequencies at Γ are without the shift of the longitudinal modes.", "The zone's boundary is listed only where a wave doubles the cell.", "A negative frequency is an imaginary one.", "Wavevectors q are in the reciprocal axes of the conventional cell.", "The remaining notes are on the crystal's structure and ground state.", "r²SCAN+U can choose the wrong magnetic order, or give one to a crystal that really has none.", "A U can give moments to a compound with one d electron that really has none, as it does the metal SrVO₃, and VO₂, whose ions really pair."], "caution": "Some of these results are doubtful; see the notes after them.", "values": {"has_imaginary_modes": true, "most_imaginary_frequency_cm-1": -339, "most_imaginary_at": "q = (1/2, 0, 0)", "highest_frequency_cm-1": null, "optical_frequencies_at_gamma_cm-1": [-330, -225, 120, 121, 129, 138, 149, 154, 161, 168, 171, 178, 179, 187, 188, 189, 194, 203, 211, 211, 216, 233, 238, 242, 243, 253, 261, 263, 267, 271, 281, 283, 289, 293, 296, 302, 307, 314, 316, 318, 327, 333, 340, 343, 347, 349, 358, 361, 365, 374, 376, 386, 392, 399, 402, 406, 406, 412, 415, 416, 422, 427, 432, 436, 439, 444, 446, 453, 454, 461, 464, 474, 474, 476, 494, 496, 501, 511, 522, 529, 536, 542, 548, 555, 565, 566, 576, 593, 596, 605, 627, 637, 663, 698, 715, 715, 741, 745, 798], "highest_longitudinal_frequency_at_gamma_cm-1": null, "frequencies_at_zone_boundary_cm-1": {"q = (1/2, 0, 0)": [-339, -241, 97, 115, 123, 124, 129, 134, 137, 144, 156, 157, 157, 167, 179, 181, 189, 204, 206, 211, 212, 220, 220, 233, 238, 244, 248, 254, 256, 257, 264, 265, 268, 275, 283, 287, 287, 291, 299, 307, 309, 318, 328, 329, 335, 336, 340, 345, 347, 357, 359, 372, 374, 381, 382, 388, 390, 392, 395, 399, 414, 415, 416, 419, 426, 431, 431, 438, 440, 444, 454, 455, 458, 464, 470, 478, 487, 488, 506, 510, 524, 530, 535, 546, 550, 554, 562, 566, 580, 584, 591, 602, 610, 637, 676, 687, 710, 713, 721, 737, 771, 802], "q = (1/2, 0, 1/2)": [-336, -238, 106, 106, 125, 131, 133, 139, 147, 149, 150, 156, 163, 172, 175, 181, 193, 198, 201, 201, 205, 219, 223, 228, 237, 239, 244, 260, 260, 260, 261, 267, 276, 278, 281, 284, 290, 295, 300, 307, 310, 319, 326, 330, 332, 336, 340, 349, 351, 358, 365, 367, 373, 377, 380, 384, 393, 393, 405, 406, 408, 414, 414, 416, 423, 428, 430, 434, 438, 441, 450, 452, 458, 466, 472, 480, 482, 498, 506, 508, 520, 526, 538, 541, 555, 560, 563, 569, 578, 584, 598, 603, 611, 630, 678, 680, 698, 710, 729, 745, 783, 791], "q = (1/2, 1/2, 1/2)": [-327, -244, 112, 128, 128, 135, 142, 146, 151, 160, 168, 170, 175, 178, 182, 191, 193, 200, 204, 204, 215, 217, 233, 238, 247, 247, 250, 250, 262, 263, 268, 270, 272, 283, 289, 292, 294, 296, 304, 304, 313, 314, 321, 326, 337, 343, 343, 348, 354, 362, 368, 369, 378, 379, 381, 386, 391, 393, 400, 401, 408, 410, 415, 416, 417, 421, 427, 434, 440, 442, 450, 450, 454, 464, 469, 476, 481, 492, 492, 511, 516, 520, 531, 538, 546, 555, 564, 566, 575, 577, 592, 603, 616, 632, 660, 681, 713, 724, 735, 738, 798, 799], "q = (1/2, 1/2, 0)": [-327, -238, 105, 117, 126, 141, 142, 147, 155, 160, 162, 165, 177, 178, 183, 188, 189, 197, 204, 217, 217, 224, 228, 235, 236, 240, 250, 253, 258, 262, 273, 278, 278, 288, 292, 294, 298, 300, 303, 303, 312, 314, 314, 326, 334, 340, 340, 347, 351, 354, 356, 372, 373, 378, 388, 391, 393, 396, 400, 401, 404, 411, 412, 416, 420, 423, 428, 428, 437, 443, 448, 452, 454, 466, 471, 472, 486, 487, 495, 512, 519, 520, 538, 542, 547, 548, 564, 568, 571, 577, 585, 602, 621, 635, 661, 678, 704, 722, 746, 763, 766, 800], "q = (0, 1/2, 1/2)": [-324, -220, 108, 117, 124, 124, 132, 134, 142, 144, 150, 157, 168, 174, 175, 189, 194, 197, 211, 213, 216, 222, 226, 228, 234, 239, 243, 245, 251, 252, 259, 259, 271, 280, 282, 284, 289, 298, 302, 308, 313, 316, 325, 327, 330, 344, 351, 352, 360, 365, 366, 370, 375, 381, 389, 393, 397, 398, 405, 406, 412, 415, 415, 425, 427, 427, 430, 437, 440, 442, 446, 455, 460, 468, 475, 479, 487, 489, 499, 507, 514, 519, 536, 541, 546, 554, 563, 567, 577, 580, 591, 598, 608, 608, 659, 702, 708, 719, 743, 766, 787, 790], "q = (0, 0, 1/2)": [-321, -223, 70, 72, 82, 93, 131, 136, 141, 143, 152, 158, 169, 176, 178, 180, 181, 188, 190, 198, 200, 210, 212, 218, 231, 235, 238, 244, 246, 251, 261, 272, 279, 282, 285, 289, 292, 293, 304, 308, 308, 316, 321, 325, 343, 348, 353, 353, 356, 362, 362, 377, 379, 388, 394, 394, 402, 406, 406, 410, 416, 419, 423, 426, 428, 431, 433, 442, 444, 448, 452, 460, 462, 464, 472, 474, 485, 498, 501, 502, 520, 526, 539, 542, 544, 551, 559, 569, 572, 576, 603, 606, 623, 626, 642, 703, 704, 714, 742, 742, 768, 796], "q = (0, 1/2, 0)": [-320, -210, 87, 99, 111, 112, 138, 140, 148, 154, 160, 161, 167, 169, 175, 182, 192, 194, 200, 205, 215, 216, 219, 230, 234, 235, 250, 253, 260, 260, 268, 272, 278, 281, 283, 290, 290, 302, 309, 311, 311, 317, 318, 326, 327, 337, 344, 346, 352, 357, 365, 372, 379, 382, 390, 390, 391, 395, 397, 404, 410, 412, 423, 423, 429, 431, 431, 439, 443, 447, 447, 459, 464, 464, 472, 474, 483, 490, 504, 513, 514, 533, 535, 539, 547, 556, 562, 563, 564, 583, 590, 598, 606, 606, 678, 704, 709, 709, 725, 768, 782, 792]}, "dispersion_cm-1": null, "density_of_states": null, "mean_frequency_cm-1": null, "zero_point_energy_meV_per_atom": null, "vibrational_entropy_J_per_K_mol_atoms": null, "isochoric_heat_capacity_J_per_K_mol_atoms": null}, "structure": {"cell": {"a": 5.601, "b": 7.152, "c": 9.72, "alpha": 89.73, "beta": 79.42, "gamma": 71.28}, "sites": [["Ti", "2i", 0.1783, 0.3033, 0.0685], ["Ti", "2i", 0.1863, 0.8009, 0.0638], ["Ti", "2i", 0.2269, 0.366, 0.4175], ["Ti", "2i", 0.2213, 0.8651, 0.4183], ["Ti", "2i", 0.3094, 0.4318, 0.7593], ["Ti", "2i", 0.3163, 0.9357, 0.7552], ["O", "2i", 0.0038, 0.6035, 0.1074], ["O", "2i", 0.052, 0.9269, 0.2433], ["O", "2i", 0.1022, 0.1465, 0.4729], ["O", "2i", 0.1218, 0.484, 0.6128], ["O", "2i", 0.1907, 0.6999, 0.856], ["O", "2i", 0.2156, 0.0331, 0.9645], ["O", "2i", 0.3486, 0.2356, 0.2197], ["O", "2i", 0.369, 0.5773, 0.3467], ["O", "2i", 0.4014, 0.8032, 0.5775], ["O", "2i", 0.4337, 0.1445, 0.7043], ["O", "2i", 0.4814, 0.328, 0.9302]], "relaxed_in": "r²SCAN+U (U = 1.4 eV on Ti)", "starting_structure": "a measured one from the Crystallography Open Database"}, "ground_state": {"method": "r²SCAN+U", "program": "our DFT code", "energy_above_hull_meV_per_atom": 4, "magnetic_order": "antiferromagnetic", "kind_of_order_is_decided_in_this_method": false}, "notes_on_the_results": {"notes": ["The LO–TO splitting can't be right, since it puts a mode at 2340 cm⁻¹, and without it none at Γ passes 798. So the highest frequency doesn't count as a value, nor does anything that is interpolated, and any sums over the zone in the notes are spoilt too.", "There are imaginary modes at 8 of the 8 wavevectors that were calculated. The lowest calculated mode is 339i cm⁻¹ at q = (1/2, 0, 0). It has 85% of its kinetic energy on O and 15% on Ti. O moves furthest. So the crystal, as calculated, would distort at 0 K. The interpolation between the waves goes down to 1411i cm⁻¹, which may be its own error.", "The sums over the modes don't count as values, since they need every mode to be real. With every imaginary mode, which is 6.3% of all, taken as a real one of the same size, the sums over the zone give a mean frequency of 394 cm⁻¹, a zero-point energy of 73.2 meV per atom, and at 298 K an entropy of 16.3 and a heat capacity of 18.4 J/(K·mol of atoms).", "The forces are those of its calculated antiferromagnetic order at 0 K.", "The dispersion's lines are in the reciprocal axes of the conventional cell, and run from Γ up to the wave that doubles the primitive cell. A point with * is interpolated, which is least sure for the lowest branches, and can make a real mode imaginary. At ζ = 0 the longitudinal modes have their shift for that direction. A mode with * that lies below the lowest calculated one may be the interpolation's own error. Here the interpolation may well make the lowest modes too soft. Only the lowest and the highest modes are listed, and … stands for the rest.", "The remaining notes are on the crystal's structure and ground state.", "The magnetic order is undecided, since the lowest states are too close to rank with confidence."]}, "run_times": {"this_property": ["Our DFT code, r²SCAN+U single point, 310 runs (spin-polarised): from 1.9 min (68 atoms, 96 k-points) to 14 min (136 atoms, 48 k-points) on 16 vCPUs, summing to 34 h.", "Our DFT code, r²SCAN+U single point, 150 runs (136 atoms, 48 k-points, spin-polarised): 3.7 to 6.6 min each on 32 vCPUs (AMD EPYC), summing to 12 h.", "Our DFT code, PBEsol+U single point, 4 runs (68 atoms, spin-polarised): from 23 s (16 k-points) to 91 s (96 k-points) on 16 vCPUs (AMD EPYC), summing to 3.3 min.", "Our DFT code, PBEsol+U search for the lowest filling of the orbitals (68 atoms, 6 k-points, spin-polarised, light settings): 2.0 min on 16 vCPUs (AMD EPYC).", "Our DFT code, PBEsol+U relaxation (68 atoms, 30 k-points, spin-polarised, 8 steps): 85 s on 16 vCPUs (AMD EPYC).", "Our DFT code, PBEsol+U single point with band energies, 2 runs (68 atoms, 60 k-points, spin-polarised): 1.8 min (bands at 52 k-points) and 3.0 min (bands at 131 k-points) on 16 vCPUs (AMD EPYC).", "Our DFT code, PBEsol+U DFPT permittivity and Born charges with their ground state (68 atoms, 40 k-points, spin-polarised): 4.5 h on 32 vCPUs (Intel Xeon).", "phonopy, phonon spectrum and thermal properties from given force constants (34 atoms): 18 s on 4 vCPUs (AMD EPYC).", "phonopy, phonon density of states from given force constants (34 atoms): 7 s on 4 vCPUs (AMD EPYC).", "phonopy, phonon dispersion from given force constants (34 atoms): 2 s on 4 vCPUs (AMD EPYC).", "Together these used 1075 vCPU-hours."]}}